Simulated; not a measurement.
{"formula": "Tc", "space_group": "P6_3/mmc", "property": "a first look at the mean thermal expansion and, from orthorhombic up, each axis's", "method": {"name": "quasi-harmonic phonons in a learned potential, starting from the crystal as relaxed in r²SCAN", "program": "the learned potential PET-MAD", "settings": {"potential": "PET-MAD"}, "run_in": "PET-MAD", "by_quantity": ["Grüneisen parameter: PET-MAD, quasi-harmonic to first order, on a structure that the potential relaxed and DFT didn't, at 300 K", "heat capacity: PET-MAD, quasi-harmonic to first order, at constant pressure, on a structure that the potential relaxed and DFT didn't, at 300 K", "linear thermal expansion: PET-MAD, quasi-harmonic to first order, on a structure that the potential relaxed and DFT didn't, at 300 K; a mean over directions"], "in_general": "The potential, not DFT, relaxes the crystal, whose phonons are calculated with it pulled and pushed. Grüneisen's relation gives the expansion, at the volume of 0 K. A potential's phonons can change erratically with strain. Which axis expands most is often wrong. The potential gives the forces and stresses. Our own scripts relax the crystal and take its compliance and force constants by finite differences, phonopy interpolates those, and the scripts sum over the modes.", "caveats": ["This first-order formula was chosen here over the full quasi-harmonic one because it matched measured expansions better, and this crystal may have been among those compared."]}, "notes": ["Thermal expansion, quasi-harmonic to first order, in the learned potential PET-MAD, which learned r²SCAN. The potential itself relaxed the crystal, to 14.33 Å³ per atom, and every value here is for that structure, which DFT didn't relax. The phonons are on a dense mesh, with the crystal pulled and pushed a little. The axes are those of its cell in P6_3/mmc, with a = 2.75 and c = 4.37 Å. The values along them are very unsure: the length of our pulls alone can part two equivalent directions by 10 × 10⁻⁶/K, as it did when hcp Zr was treated as orthorhombic. It leaves out electrons, spins, defects, melting and other changes of phase, and any anharmonicity beyond the modes' shift with strain."], "caution": "Some of these results are doubtful; see the notes after them.", "values": {"mean_linear_thermal_expansion_at_300_K_by_a_learned_potential_in_10⁻⁶/K": 21.4, "mean_linear_thermal_expansion_from_300_to_1000_K_by_a_learned_potential_in_10⁻⁶/K": null, "mean_Grüneisen_parameter_at_300_K_by_a_learned_potential": 4.65, "thermal_pressure_coefficient_at_300_K_by_a_learned_potential_in_MPa/K": 12.91, "Reuss_bulk_modulus_at_300_K_by_a_learned_potential_in_GPa": null, "heat_capacity_at_constant_pressure_at_300_K_by_a_learned_potential_in_J/(K·mol_of_atoms)": 26.3, "thermal_expansion_along_a_at_300_K_by_a_learned_potential_in_10⁻⁶/K": 15.8, "thermal_expansion_along_b_at_300_K_by_a_learned_potential_in_10⁻⁶/K": 15.8, "thermal_expansion_along_c_at_300_K_by_a_learned_potential_in_10⁻⁶/K": 32.8}, "structure": {"cell": {"a": 2.736, "c": 4.38}, "sites": [["Tc", "2c", "1/3", "2/3", 0.25]], "relaxed_in": "r²SCAN", "starting_structure": "a measured one from the Crystallography Open Database"}, "notes_on_the_results": {"notes": ["At 300 K the mean linear coefficient is 21.4 × 10⁻⁶/K: 15.8 across c and 32.8 along c. The mean coefficient is 17.0 at 100 K, 20.6 at 200 K, 21.7 at 400 K and 21.9 at 500 K. By 700 K its length along an axis has changed by over 1.7%, beyond which this first-order theory isn't trusted. At face value, and if the crystal stays solid, it gives an average of 21.9 from 300 to 1000 K, which isn't counted as a result. The modes and the stiffness are kept as at 0 K, so a real crystal's coefficient usually rises further when hot.", "At 300 K the coefficient is the mean Grüneisen parameter, 4.65, times the heat capacity, 2.78 J/(K cm³), over three times the bulk modulus, 200.9 GPa by Reuss's bound, all at the volume that zero-point motion gives at 0 K. The first two multiply to the thermal pressure coefficient, by which the pressure rises at fixed volume: 12.91 MPa/K.", "The lowest third of the modes, at 87 cm⁻¹ on average, have a Grüneisen parameter of 5.37, and add 8.4 × 10⁻⁶/K to the mean coefficient. For the middle third (127 cm⁻¹) those are 4.32 and 6.7, and for the highest (167 cm⁻¹) 4.23 and 6.4.", "If the cell were held, the thermal pressure would grow by 11.68 across c and 16.66 along c, in MPa/K. The compliances that turn that into strain, at the volume of 0 K, are S₁₁ + S₁₂ = 3.11, S₁₃ = −1.23 and S₃₃ = 3.70 per TPa.", "Zero-point motion changes the static crystal's volume by +0.61%, and warming to 300 K by a further +1.47%. The bulk modulus, 190.1 GPa in the static crystal, rises with that, where a crystal's usually falls. So the 226.7 GPa that it comes to when warm isn't counted as a result, and the coefficients, which are divided by it, are less sure. The heat capacity at 300 K is 24.1 J/(K·mol of atoms) at constant volume, and 26.3 at constant pressure."], "on_the_method": {"caveats": ["The phonons are on a dense mesh, with the crystal pulled and pushed a little. The axes are those of its cell in P6_3/mmc, with a = 2.75 and c = 4.37 Å. The values along them are very unsure: the length of our pulls alone can part two equivalent directions by 10 × 10⁻⁶/K, as it did when hcp Zr was treated as orthorhombic. It leaves out electrons, spins, defects, melting and other changes of phase, and any anharmonicity beyond the modes' shift with strain."]}}, "run_times": {"this_calculation": ["The learned potential PET-MAD, relaxation (2 atoms): 8 s on 4 vCPUs (AMD EPYC).", "The learned potential PET-MAD, relaxation, and quasi-harmonic phonons in supercells (2-atom unit cell): 35 s on 4 vCPUs (AMD EPYC).", "Together these used 2.9 vCPU-minutes."]}}